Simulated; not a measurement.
{"material": "amorphous SiO₂/largely crystalline HfO₂ with an oxide layer of 75% La and 25% P", "family": "dipole layers between amorphous silica and largely crystalline hafnia", "design": {"dopant": "La", "codopant": "P", "share": 25}, "added_cations_1e14_per_cm2": {"La": 5.44, "P": 1.81}, "method": "Learned potentials made this structure. NEP89 quenched the two films, and PET-MAD relaxed them, and then, with every mass set to 25 u, melted the middle of the stack at 5000 K, held it at 3200 K for 4.5 ps, cooled it to 1400 K in 9 ps and then to 100 K, and relaxed it. r²SCAN at 500 eV (PAW, Γ point, dipole correction) then relaxed it for up to 12 steps, towards 0.12 eV/Å. Atoms tagged 0 stayed where the potentials put them, and those tagged 2 moved as one body. The undoped stacks' and crystalline oxides' values were calculated beforehand in the DFT code, with the same PAW files. A threshold shift is the vacuum step of a blank, which is the same stack with a layer of HfO₂, less this stack's. In trials with P alone, no chain of bonds joined the silica to the hafnia in 3 of 16 cells. The shift of such a cell is that of two separate faces with the oxide between them, and not of a bonded gate stack.", "check_against_measurements": "This method missed its check: for six elements, differences between mean shifts were 0.32 V off, where 0.25 was allowed and predicting no change gives 0.44. That supports a large change's direction, and not its size. The other quantities are unchecked. No measured shift was compared for P.", "limits": "There is no silicon channel, gate metal or fixed charge, and the layer was put at the interface by hand. The potentials have no explicit long-range electrostatics. PET-MAD's energies favour large dipoles more than r²SCAN's do, so it probably exaggerates differences between layers. The slab's free faces can set its gap. The melt's height is fixed by an assumed volume for each oxide, which the added thickness mostly repeats.", "note": "This is one small glass. Its step scatters from glass to glass by 0.6 to 1.2 V, depending on the layer, so only the mean of many is a prediction. A state's shares are as the DFT code divides it among the atoms, and another division would give other shares.", "zero_of_the_shifts": "The blank only adds HfO₂ to HfO₂, which should shift nothing, yet its vacuum step lies 0.26 ± 0.05 V from that of the stack with no layer, for an unknown cause. So the zero of these shifts is unsure by about that much, and those from the blank were mostly more negative than the measured ones.", "threshold_shift_of_all_cells_V": {"mean": -0.515, "standard_error": 0.074, "cells": 128, "mean_from_the_stack_with_no_layer": -0.25}, "r2SCAN": {"vacuum_step_hafnia_less_silica_eV": -1.714, "slab_gap_eV": 4.184, "highest_filled_state_shares": {"Si": 0.03, "O": 0.93, "Hf": 0.01, "La": 0.04, "P": 0.0}, "lowest_empty_state_shares": {"Si": 0.0, "O": 0.41, "Hf": 0.58, "La": 0.01, "P": 0.0}, "threshold_shift_V": 0.241, "largest_force_left_eV_per_angstrom": 1.608, "dopants": {"La": {"effective_coordination_number": 5.33, "oxygen_bond_angstrom": 2.411, "share_of_its_oxygens_on_Si": 0.28, "share_of_its_oxygens_on_Hf": 0.6}, "P": {"effective_coordination_number": 3.89, "oxygen_bond_angstrom": 1.528, "share_of_its_oxygens_on_Si": 0.0, "share_of_its_oxygens_on_Hf": 0.43}}, "Si_O_Si_bridges": 45, "oxygens_on_one_Si": 6, "O_O_bonds": 0}, "structure_from_the_learned_potentials": {"cell_angstrom": [10.5, 10.5, 30.0], "elements": "Si Si O O O O O Si O O Si O O O Si O O O Si O O Si Si O O O O Si O O O O Si O Si O Si O Si O O O O O Si O Si Si Si O O Si Si O O O O O O Si O O O O O Si O Si Si O Si O O O O Hf O Hf Hf Hf O O O O O O Hf Hf Hf O O O Hf Hf Hf O O O O O Hf O O O O Hf Hf O O Hf O Hf O O O Hf Hf O O O Hf Hf O O Hf O Hf Hf O Hf O Hf O O O O O O O O O O O O O O O O O La P O O La O O La O La La O O La P O O", "tags": "0001110101000000110010010001101100011110110111111000000001011011000101102221221221121121121221121121222211112222121212121211112221221111111122221111111111111111111111", "positions_angstrom": [[7.484, 8.54, 6.377], [7.099, 0.85, 6.366], [1.597, 6.34, 6.035], [4.404, 8.092, 13.244], [5.076, 6.054, 11.798], [8.459, 10.105, 11.695], [4.735, 9.194, 9.044], [1.488, 7.861, 11.198], [6.748, 2.186, 5.5], [0.376, 0.605, 11.109], [2.865, 2.581, 6.502], [6.34, 3.605, 7.61], [8.898, 7.745, 6.424], [1.711, 3.65, 6.066], [1.023, 4.974, 6.677], [5.766, 0.5, 7.266], [9.862, 5.603, 19.688], [6.32, 8.616, 11.51], [5.43, 6.338, 6.141], [4.28, 2.982, 5.862], [3.806, 1.183, 13.178], [6.027, 9.98, 8.516], [9.657, 0.68, 8.196], [9.972, 2.965, 11.574], [5.428, 6.012, 7.756], [2.886, 7.628, 7.992], [1.308, 4.886, 8.279], [5.714, 7.472, 12.497], [1.572, 6.462, 10.41], [9.919, 5.189, 6.485], [6.719, 0.146, 9.798], [0.222, 5.309, 12.72], [6.574, 5.019, 8.393], [10.076, 2.051, 8.99], [5.82, 3.424, 6.069], [1.755, 2.759, 10.346], [6.877, 10.142, 11.327], [6.101, 0.774, 12.182], [0.776, 6.473, 13.719], [6.456, 7.503, 5.711], [4.136, 1.686, 10.495], [9.893, 5.085, 10.194], [7.07, 8.876, 7.926], [1.679, 7.586, 12.801], [5.195, 4.612, 11.012], [6.443, 4.76, 9.976], [9.65, 4.553, 11.716], [4.775, 1.758, 12.029], [9.806, 9.917, 10.819], [3.097, 2.569, 8.102], [2.08, 8.963, 5.906], [1.762, 10.338, 6.736], [2.645, 7.499, 6.387], [8.332, 1.097, 7.386], [2.472, 10.2, 8.18], [7.482, 9.965, 5.566], [10.321, 6.966, 8.436], [2.588, 8.795, 10.449], [4.007, 6.961, 5.698], [0.544, 5.83, 9.357], [5.233, 3.376, 12.111], [2.395, 1.121, 5.982], [9.442, 9.979, 9.246], [3.902, 4.258, 10.066], [0.201, 0.15, 7.066], [9.241, 6.435, 7.314], [7.943, 5.784, 8.006], [0.293, 2.118, 10.486], [3.154, 8.936, 8.914], [0.005, 8.505, 11.122], [3.233, 2.81, 9.7], [5.884, 4.93, 5.413], [5.545, 4.189, 22.57], [5.547, 7.689, 22.564], [8.072, 0.696, 22.764], [0.246, 7.505, 20.432], [8.069, 7.694, 22.761], [4.288, 0.689, 24.147], [3.285, 2.513, 18.429], [9.538, 4.192, 24.159], [2.818, 7.686, 22.754], [1.234, 9.473, 20.883], [1.853, 3.947, 18.765], [0.298, 0.702, 22.566], [4.989, 9.861, 15.863], [3.766, 0.625, 19.048], [4.29, 4.187, 24.153], [5.797, 4.405, 16.925], [5.367, 8.164, 16.973], [5.578, 2.441, 24.527], [3.854, 4.798, 16.78], [0.294, 4.189, 22.576], [9.538, 7.692, 24.148], [7.679, 9.5, 19.164], [8.11, 6.218, 18.905], [3.139, 2.435, 24.582], [9.339, 10.48, 19.279], [9.676, 2.707, 20.206], [0.33, 9.444, 24.51], [6.81, 4.621, 18.728], [1.706, 9.44, 23.043], [0.296, 7.688, 22.566], [2.822, 0.692, 22.757], [3.139, 9.437, 24.568], [8.844, 6.68, 17.151], [0.051, 0.999, 20.455], [5.727, 4.236, 20.458], [6.056, 6.403, 16.395], [8.388, 5.947, 24.581], [9.542, 0.693, 24.151], [5.549, 0.699, 22.568], [1.702, 2.439, 23.056], [1.286, 7.998, 18.786], [5.578, 9.44, 24.515], [4.062, 9.287, 20.833], [6.954, 5.942, 23.053], [2.7, 9.472, 19.42], [8.07, 4.192, 22.773], [1.806, 5.887, 14.788], [3.14, 5.942, 24.579], [5.212, 7.549, 20.443], [6.957, 9.444, 23.051], [1.602, 2.326, 20.94], [3.65, 7.61, 16.012], [5.337, 0.858, 20.459], [6.641, 2.421, 20.966], [4.287, 7.687, 24.143], [1.702, 5.936, 23.055], [8.391, 9.443, 24.579], [0.598, 4.084, 20.388], [0.328, 5.944, 24.527], [6.954, 2.443, 23.058], [4.353, 5.784, 19.962], [7.362, 9.259, 17.069], [1.513, 5.968, 20.931], [8.758, 0.81, 15.537], [6.788, 6.022, 20.942], [6.425, 0.555, 18.823], [6.648, 9.517, 20.911], [4.022, 8.119, 18.583], [8.39, 2.442, 24.587], [5.578, 5.941, 24.519], [0.33, 2.439, 24.53], [2.818, 4.188, 22.77], [5.022, 2.604, 17.494], [8.214, 4.791, 12.33], [10.487, 1.943, 16.936], [8.879, 7.918, 19.865], [1.283, 0.679, 18.623], [9.414, 8.618, 16.128], [9.178, 2.226, 15.986], [2.453, 1.572, 16.664], [4.302, 2.808, 20.145], [2.575, 6.141, 18.013], [9.561, 3.219, 14.94], [6.241, 3.996, 15.106], [4.091, 5.909, 14.554], [0.932, 10.107, 16.31], [8.128, 5.298, 14.485], [6.445, 1.014, 16.469], [6.493, 7.672, 18.859], [9.995, 7.215, 14.406], [3.331, 9.748, 14.362], [1.146, 0.902, 17.068], [8.104, 2.762, 16.939], [6.68, 6.944, 13.656]]}, "structure_after_r2SCAN": {"cell_angstrom": [10.5, 10.5, 30.0], "elements": "Si Si O O O O O Si O O Si O O O Si O O O Si O O Si Si O O O O Si O O O O Si O Si O Si O Si O O O O O Si O Si Si Si O O Si Si O O O O O O Si O O O O O Si O Si Si O Si O O O O Hf O Hf Hf Hf O O O O O O Hf Hf Hf O O O Hf Hf Hf O O O O O Hf O O O O Hf Hf O O Hf O Hf O O O Hf Hf O O O Hf Hf O O Hf O Hf Hf O Hf O Hf O O O O O O O O O O O O O O O O O La P O O La O O La O La La O O La P O O", "tags": "0001110101000000110010010001101100011110110111111000000001011011000101102221221221121121121221121121222211112222121212121211112221221111111122221111111111111111111111", "positions_angstrom": [[7.484, 8.54, 6.377], [7.099, 0.85, 6.366], [1.597, 6.34, 6.035], [4.259, 8.169, 12.909], [5.109, 6.067, 11.734], [8.452, 10.124, 11.69], [4.735, 9.194, 9.044], [1.473, 7.839, 11.189], [6.748, 2.186, 5.5], [0.356, 0.634, 11.105], [2.865, 2.581, 6.502], [6.34, 3.605, 7.61], [8.898, 7.745, 6.424], [1.711, 3.65, 6.066], [1.023, 4.974, 6.677], [5.766, 0.5, 7.266], [9.459, 5.947, 19.633], [6.316, 8.661, 11.306], [5.43, 6.338, 6.141], [4.28, 2.982, 5.862], [3.801, 1.264, 13.152], [6.027, 9.98, 8.516], [9.657, 0.68, 8.196], [9.977, 3.009, 11.585], [5.428, 6.012, 7.756], [2.886, 7.628, 7.992], [1.308, 4.886, 8.279], [5.647, 7.588, 12.317], [1.563, 6.439, 10.416], [9.919, 5.189, 6.485], [6.725, 0.225, 9.752], [0.044, 5.47, 12.688], [6.574, 5.019, 8.393], [10.076, 2.051, 8.99], [5.82, 3.424, 6.069], [1.751, 2.781, 10.35], [6.888, 10.187, 11.265], [6.092, 0.773, 12.17], [0.794, 6.46, 13.746], [6.456, 7.503, 5.711], [4.12, 1.672, 10.461], [9.871, 5.073, 10.157], [7.07, 8.876, 7.926], [1.681, 7.573, 12.799], [5.216, 4.607, 10.978], [6.463, 4.741, 9.96], [9.562, 4.587, 11.684], [4.772, 1.768, 11.979], [9.802, 9.933, 10.818], [3.097, 2.569, 8.102], [2.08, 8.963, 5.906], [1.762, 10.338, 6.736], [2.645, 7.499, 6.387], [8.332, 1.097, 7.386], [2.472, 10.2, 8.18], [7.482, 9.965, 5.566], [10.321, 6.966, 8.436], [2.564, 8.787, 10.442], [4.007, 6.961, 5.698], [0.532, 5.819, 9.352], [5.253, 3.362, 12.047], [2.395, 1.121, 5.982], [9.438, 9.978, 9.246], [3.902, 4.265, 10.054], [0.201, 0.15, 7.066], [9.241, 6.435, 7.314], [7.943, 5.784, 8.006], [0.281, 2.152, 10.488], [3.154, 8.936, 8.914], [0.007, 8.525, 11.145], [3.224, 2.82, 9.692], [5.884, 4.93, 5.413], [5.267, 4.531, 22.116], [5.269, 8.032, 22.109], [7.794, 1.038, 22.31], [0.004, 7.836, 19.964], [7.791, 8.036, 22.307], [4.01, 1.032, 23.693], [3.137, 2.992, 17.614], [9.26, 4.534, 23.705], [2.54, 8.028, 22.3], [1.009, 9.758, 20.402], [1.575, 4.276, 18.266], [0.02, 1.044, 22.112], [4.796, 9.863, 15.432], [3.383, 1.025, 18.485], [4.012, 4.53, 23.698], [5.86, 4.308, 16.552], [5.236, 8.263, 16.61], [5.3, 2.784, 24.073], [3.824, 4.728, 16.799], [0.016, 4.532, 22.122], [9.26, 8.035, 23.694], [7.353, 9.847, 18.729], [7.792, 6.406, 18.633], [2.861, 2.778, 24.128], [8.913, 10.886, 19.109], [9.488, 3.063, 19.655], [0.052, 9.786, 24.056], [6.605, 4.743, 18.425], [1.428, 9.782, 22.589], [0.018, 8.03, 22.111], [2.544, 1.035, 22.302], [2.861, 9.78, 24.114], [8.568, 6.432, 16.809], [-0.17, 1.359, 20.013], [5.392, 4.569, 20.044], [5.807, 6.43, 16.235], [8.11, 6.29, 24.126], [9.264, 1.036, 23.696], [5.271, 1.042, 22.114], [1.424, 2.782, 22.602], [0.969, 8.276, 18.204], [5.3, 9.783, 24.06], [3.819, 9.773, 20.341], [6.676, 6.284, 22.598], [2.456, 9.842, 18.898], [7.792, 4.535, 22.319], [1.858, 5.689, 14.663], [2.862, 6.285, 24.124], [4.942, 7.963, 20.033], [6.679, 9.786, 22.597], [1.366, 2.702, 20.534], [3.488, 7.652, 15.708], [4.975, 1.211, 19.909], [6.289, 2.738, 20.532], [4.009, 8.029, 23.688], [1.424, 6.279, 22.601], [8.113, 9.785, 24.125], [0.397, 4.417, 19.913], [0.051, 6.286, 24.072], [6.676, 2.786, 22.604], [4.092, 6.169, 19.61], [7.294, 9.424, 16.645], [1.306, 6.348, 20.422], [8.505, 1.3, 14.871], [6.543, 6.366, 20.501], [6.044, 0.786, 18.303], [6.389, 9.744, 20.476], [3.804, 8.456, 18.175], [8.112, 2.784, 24.132], [5.3, 6.283, 24.065], [0.052, 2.782, 24.075], [2.541, 4.531, 22.316], [4.884, 2.526, 16.609], [8.099, 4.817, 12.213], [10.024, 2.101, 16.612], [8.823, 8.284, 18.876], [0.861, 0.815, 18.157], [9.59, 8.47, 16.525], [8.936, 2.591, 15.525], [1.978, 1.997, 16.228], [4.092, 3.172, 19.408], [2.455, 6.408, 17.613], [9.488, 3.648, 14.684], [5.967, 4.442, 14.618], [4.145, 5.893, 14.286], [0.689, 10.415, 15.816], [8.049, 5.69, 14.312], [6.269, 0.995, 15.652], [6.259, 7.942, 18.481], [10.181, 7.31, 14.577], [3.064, 9.719, 14.027], [0.778, 1.181, 16.646], [7.733, 3.1, 16.373], [6.571, 7.262, 13.576]]}, "run_times": ["melt and quench of 2 cells with the learned potential PET-MAD, 64 runs (166 atoms): 2,518 to 6,995 s each on 4 vCPUs (AMD EPYC, Intel Xeon).", "r²SCAN relaxation, 128 runs (166 atoms): 120 to 967 s each on 16 vCPUs (AMD EPYC, Intel Xeon).", "HSE06 single point, 4 runs (166 atoms): 465 to 1,938 s each on 16 vCPUs (AMD EPYC, Intel Xeon)."]}